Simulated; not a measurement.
{"formula": "Pt7Ga", "space_group": "Fm-3m", "property": "plasma frequency and Fermi velocity", "method": {"name": "r²SCAN", "program": "The DFT code and BoltzTraP2 26.3.1", "known_error": "In our tests on 28 metals, its plasma frequencies missed the measured ones by 13% in the median and were mostly too high, most of all in the magnets Fe and FeSn, at 1.7 and 2.6 times the measured."}, "notes": ["BoltzTraP2 interpolated the bands from 969 irreducible k-points. The sums over the Fermi surface are at 300 K, without spin–orbit coupling. The plasma frequency is Drude's, unscreened. All electrons are taken to have one mean free path λ, which isn't calculated. Correlations that make electrons heavier are left out."], "values": {"plasma_frequency_eV": 5.28, "rms_fermi_velocity_1e5_m_per_s": 3.66, "resistivity_times_mean_free_path_1e-16_ohm_m2": 6.88}, "structure": {"cell": {"a": 7.855}, "sites": [["Pt", "4a", 0, 0, 0], ["Pt", "24d", 0, 0.25, 0.25], ["Ga", "4b", 0.5, 0.5, 0.5]], "relaxed_in": "r²SCAN", "starting_structure": "a calculated one from the Alexandria database"}, "ground_state": {"method": "r²SCAN", "program": "dft", "energy_above_hull_meV_per_atom": 14, "magnetic_order": "none"}, "notes_on_the_results": {"notes": ["On their own k-mesh, these sums have 1.21 states per eV and atom at the Fermi level."]}, "run_times": {"this_property": ["r²SCAN single point with band energies, 3 runs (8 atoms, 7×7×7 k-mesh): from 8 s (bands at 35 k-points) to 21 s (bands at 165 k-points) on 4 vCPUs (AMD EPYC), summing to 38 s.", "r²SCAN single point with band energies, 6 runs (8 atoms, 7×7×7 k-mesh): from 8 s (bands at 320 k-points) to 16 s (bands at 969 k-points) on 16 vCPUs (AMD EPYC), summing to 69 s.", "BoltzTraP2, band interpolation and Boltzmann transport, 5 runs (8 atoms, 13 bands): from 9 s (35 irreducible k-points) to 40 s (969 irreducible k-points) on 4 vCPUs (AMD EPYC), summing to 90 s.", "Together these used 27 vCPU-minutes."]}}